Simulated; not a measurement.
{"formula": "FeRh2Ir2", "space_group": "Immm", "property": "Bader charges", "method": {"name": "r²SCAN, with Bader's analysis of the density", "program": "our DFT code", "known_error": "In our tests on over 100 crystals, our DFT code's and VASP's mean charges of an element differed by 0.01 e in the median, and by about 0.3 e at most, in perchlorates, where our DFT code's match a calculation with all the electrons."}, "notes": ["A Bader charge is not an oxidation state: in a salt it's usually smaller, and in an alloy it also counts how the atoms share the space.", "Our own script averages the atoms' charges, and gives any maximum of the density on a bond between two like atoms of a non-metal or metalloid to those atoms.", "Electrons between the atoms, as in an electride, count as an atom's unless the density has a maximum there.", "The values leave out spin–orbit coupling.", "The remaining notes are on the crystal's structure and ground state.", "r²SCAN puts the magnetic metals Cr, Fe and Co too low in energy beside many of their compounds, so one that has been made can seem unstable, most of all where that element is among its competing phases.", "A non-collinear magnetic order, of which none was calculated, may be lower.", "r²SCAN can give a metal moments that are too large, or that the real one lacks, and can choose the wrong order."], "values": {"mean_charges_e": {"Fe": 0.76, "Rh": 0.01, "Ir": -0.38}, "mean_basin_volumes_Å3": {"Fe": 9.5, "Rh": 13.5, "Ir": 15.9}}, "structure": {"cell": {"a": 2.71, "b": 3.728, "c": 13.499}, "sites": [["Fe", "2a", 0, 0, 0], ["Rh", "4i", 0, 0, 0.1992], ["Ir", "4i", 0, 0, 0.4031]], "relaxed_in": "r²SCAN", "starting_structure": "a calculated one from the Alexandria database"}, "ground_state": {"method": "r²SCAN", "program": "our DFT code", "energy_above_hull_meV_per_atom": 55, "magnetic_order": "antiferromagnetic"}, "run_times": {"this_property": ["Our DFT code, r²SCAN single point with Bader charges (10 atoms, 675 k-points, spin-polarised): 48 s on 16 vCPUs (AMD EPYC)."]}}